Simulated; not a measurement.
{"material": "Pnma YAlO₃(001) on Fm-3m NiSi₂(110)", "what": "A dielectric film's permittivity, and the inverse capacitance of its ideal interface, calculated in r²SCAN+rVV10", "check_against_measurements": "The interface capacitance from this method failed its check against measurements, so it is only an ideal, abrupt interface's and shouldn't be taken for a real device's. On six measured capacitors it did worse than guessing, being about 60 m²/F too low for two of amorphous Al₂O₃, for which sapphire stood in, and from 7 too low to 9 too high for the others. The permittivities were far better than guessing, but also missed the bars that were set beforehand: the static one through a few crystals with soft modes, and the electronic one narrowly.", "cell": {"method": "Both lattices are from r²SCAN+rVV10 in VASP, and the electrode is strained to fit the film. This is the pair's smallest fit, whose faces needn't be those that would grow. The learned potential PET-MAD, with D3's dispersion, relaxed 32 placings and chose the endings and how the two lie. r²SCAN+rVV10 in our DFT code then relaxed the stack to 0.01 eV/Å, within any symmetry that it nearly had, and with the electrode's last 3 Å held where that potential left it. The DFT runs have no spin. It wasn't searched for unstable modes, and nothing tests whether the two would react.", "film": {"bulk_lattice_lengths_A": [5.308, 7.359, 5.168], "atoms": 90, "thickness_between_outer_atoms_A": 22.5, "plane_at_the_interface_before_relaxing": "2 O"}, "electrode": {"bulk_lattice_lengths_A": [5.375, 5.375, 5.375], "atoms": 30, "thickness_between_outer_atoms_A": 7.9, "plane_at_the_interface_before_relaxing": "2 Ni and 4 Si", "strain_in_the_plane": "−1.2% and −3.2%"}, "shortest_distance_across": "1.72 Å, from the electrode's Si to the film's O"}, "definitions": "The permittivity is along the film's normal. For a film of thickness t, 1/C per area is t/(ε ε₀) plus this one interface's inverse capacitance, and a capacitor's other interface adds its own. t counts from where the film would begin if all its atoms had the density of its middle, and each Å by which that plane is moved into the film adds 11.29/ε m²/F. A negative value only means that the film acts thinner than t. The added oxide thickness is the same quantity in Å of SiO₂. The electrode's imperfect screening is included. A small part of that, the Fermi level's rise within its bands, was worked out from its levels outside the program. Here t counts from 1.33 Å above the electrode's highest atom. Our DFT code's own output counts t from the input's dielectric_boundary, midway between the two sides, and lacks that small part, so it prints another value.", "with_relaxed_ions": {"method": "r²SCAN+rVV10, on 5×4 k-points with 0.15 eV of Gaussian smearing. A charged sheet over the film draws in 3×10¹² electrons per cm², and the values come from a straight line through the potential's change in the film. The ions relax in its field, at 0 K, with the film free along its normal and in shear but clamped in its plane. Constant forces cancel those that the first relaxation left.", "program": "Our DFT code (PAW, 500 eV)", "known_error": "The permittivity was a median of 4% from measurements at room temperature, on 39 crystals, but four of the five measured above 30 came out 18 to 110% too high. The inverse capacitance failed its check, and in trials on about 40 stacks a thicker film, a tighter relaxation or an electrode's finer k-mesh moved it by up to 0.8 m²/F, but for one that then fell into another structure.", "warnings": ["Some of these results are doubtful; see the notes after them."], "errors_from_the_lines_bend_and_any_leak_alone": {"permittivity": 0.3, "inverse_capacitance_m2_per_F": 0.1}, "static_permittivity": 17.4, "inverse_interface_capacitance_m2_per_F": -0.3, "added_oxide_thickness_A": -0.1, "notes_on_the_results": {"warnings": ["The gate stack's results may be inaccurate because the permittivity varies by 1.8% near the middle of the film. Use a thicker film of one material."]}}, "with_frozen_ions": {"method": "r²SCAN+rVV10, on 5×4 k-points with 0.15 eV of Gaussian smearing. A charged sheet over the film draws in 3×10¹² electrons per cm², and the values come from a straight line through the potential's change in the film. The ions are frozen.", "program": "Our DFT code (PAW, 500 eV)", "known_error": "The permittivity was 5% too high on average, against 36 measured crystals. This inverse capacitance wasn't compared with measurements. A k-mesh twice as fine moved it by up to 0.3 m²/F on ten electrodes. VASP repeated it within 0.5 on five of the six stacks that had a value in both codes.", "errors_from_the_lines_bend_and_any_leak_alone": {"permittivity": 0.002, "inverse_capacitance_m2_per_F": 0.02}, "electronic_permittivity": 3.94, "inverse_interface_capacitance_m2_per_F": 0.5, "added_oxide_thickness_A": 0.2}, "bulk_crystal": {"method": "The dielectric response of the film's bulk crystal in r²SCAN+rVV10, along the film's normal, at 0 K and in a fixed cell", "program": "our DFT code", "known_error": "Against measurements, the electronic value was 5% too high on average (41 crystals). The static one was a median of 5% off (43), but up to 60% too high where a mode is soft, and over three times too high in rutile.", "pressure_at_this_lattice_GPa": 0.2, "static_permittivity": 17.1, "electronic_permittivity": 3.94}, "structure": {"about": "As relaxed above. The first 90 atoms are the film's.", "cell_in_the_plane_A": [[5.308, 0.0], [0.0, 7.359]], "symbols": "O O O Y Al Al Y O O O O O O Y Al Al Y O O O O O O Y Al Al Y O O O O O O Y Al Al Y O O O O O O Y Al Al Y O O O O O O Y Al Al Y O O O O O O Y Al Al Y O O O O O O Y Al Al Y O O O O O O Y Al Al Y O O O Ni Si Si Ni Si Si Ni Si Si Ni Si Si Ni Si Si Ni Si Si Ni Si Si Ni Si Si Ni Si Si Ni Si Si", "positions_A": "1.80 3.61 38.10; 1.80 0.07 38.10; -0.19 5.52 37.72; 2.82 1.84 37.26; 0.24 7.28 37.16; 0.24 3.76 37.16; 2.78 5.52 37.47; 5.17 1.84 37.12; 3.84 3.93 36.16; 3.84 7.11 36.16; 1.10 3.97 35.59; 1.10 7.07 35.59; 2.53 1.84 35.07; 5.06 5.52 34.65; 2.68 -0.01 34.63; 2.68 3.69 34.63; 0.26 1.84 34.60; 2.82 5.52 34.19; 4.22 3.34 33.55; 4.22 0.34 33.55; 1.58 3.35 33.09; 1.58 0.33 33.09; 0.13 5.52 32.46; 2.94 1.84 32.08; 0.02 0.01 32.03; 0.02 3.67 32.03; 2.40 5.52 31.97; 5.21 1.84 31.59; 3.77 4.01 30.96; 3.77 7.03 30.96; 1.12 4.00 30.51; 1.12 7.04 30.51; 2.56 1.84 29.87; 5.05 5.52 29.50; 2.68 0.00 29.44; 2.68 3.68 29.44; 0.30 1.84 29.37; 2.79 5.52 29.01; 4.23 3.36 28.37; 4.23 0.32 28.37; 1.58 3.36 27.92; 1.58 0.32 27.92; 0.13 5.52 27.29; 2.95 1.84 26.92; 0.02 0.00 26.85; 0.02 3.68 26.85; 2.40 5.52 26.79; 5.22 1.84 26.43; 3.78 4.00 25.79; 3.78 7.03 25.79; 1.12 4.01 25.34; 1.12 7.03 25.34; 2.56 1.84 24.70; 5.06 5.52 24.32; 2.68 0.00 24.27; 2.68 3.68 24.27; 0.30 1.84 24.22; 2.79 5.52 23.83; 4.24 3.35 23.21; 4.24 0.33 23.21; 1.58 3.35 22.75; 1.58 0.33 22.75; 0.14 5.52 22.09; 2.95 1.84 21.73; 0.02 0.01 21.68; 0.02 3.67 21.68; 2.40 5.52 21.62; 5.21 1.84 21.23; 3.76 4.00 20.65; 3.76 7.04 20.65; 1.12 3.98 20.15; 1.12 7.06 20.15; 2.57 1.84 19.48; 5.05 5.52 19.19; 2.69 7.36 19.11; 2.69 3.68 19.11; 0.30 1.84 19.00; 2.77 5.52 18.72; 4.29 3.48 18.13; 4.29 0.20 18.13; 1.65 3.41 17.49; 1.65 0.27 17.49; 0.23 5.52 16.87; 2.92 1.84 16.39; 5.32 0.02 16.60; 5.32 3.66 16.60; 2.46 5.52 16.50; 5.20 1.84 16.38; 3.79 3.91 15.58; 3.79 7.13 15.58; 2.28 5.52 6.11; 3.71 0.00 6.00; 0.85 0.00 6.00; 4.93 7.36 8.07; 0.98 5.52 7.94; 3.58 5.52 7.94; 2.28 5.52 9.88; 3.63 0.01 9.95; 0.93 0.00 9.95; 4.93 0.01 11.88; 0.93 5.52 11.79; 3.62 5.52 11.82; 2.26 5.52 13.51; 3.59 7.33 13.88; 1.04 0.01 13.83; 2.28 1.84 6.11; 3.71 3.68 6.00; 0.85 3.68 6.00; 4.93 3.68 8.07; 0.98 1.84 7.94; 3.58 1.84 7.94; 2.27 1.84 9.85; 3.63 3.67 9.95; 0.93 3.68 9.95; 4.93 3.67 11.88; 0.99 1.84 11.84; 3.60 1.84 11.77; 2.35 1.84 13.58; 3.59 3.71 13.88; 1.04 3.67 13.83"}, "run_times": ["structure search with the learned potential PET-MAD and D3 (120 atoms): 287 s on 16 vCPUs (AMD EPYC).", "r²SCAN+rVV10 relaxation of the stack in our DFT code (120 atoms): 341 s on 16 vCPUs (AMD EPYC).", "r²SCAN+rVV10 gating of the stack with frozen ions in our DFT code (120 atoms): 383 s on 16 vCPUs (AMD EPYC).", "r²SCAN+rVV10 gating of the stack with relaxed ions in our DFT code (120 atoms): 1,242 s on 32 vCPUs (AMD EPYC).", "r²SCAN+rVV10 dielectric response of the bulk crystal in our DFT code (20 atoms): 76 s on 16 vCPUs (AMD EPYC)."]}